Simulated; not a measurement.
{"formula": "Sr2CaPbS4", "space_group": "P2/m", "property": "band gap", "method": {"name": "HSE06, without phonons or spin–orbit coupling, but for the values that name the coupling", "program": "dft", "known_error": "In our tests on 56 compounds of Tl, Pb or Bi, HSE06 without spin–orbit coupling missed the measured gap by 0.5 eV on average, and was usually too wide."}, "notes": ["The change that spin–orbit coupling makes to the gap is from HSE06 made self-consistent with it.", "In our tests on 16 gaps under 4 eV, HSE06 with the coupling was 0.2 eV narrower than measured on average, and it can be 1 eV narrower in an ionic crystal.", "Coordinates of k are in the reciprocal axes of the conventional cell."], "structure": {"cell": {"a": 7.233, "b": 4.185, "c": 7.279, "beta": 109.42}, "sites": [["Sr", "1a", 0, 0, 0], ["Sr", "1f", 0, 0.5, 0.5], ["Ca", "1e", 0.5, 0.5, 0], ["Pb", "1g", 0.5, 0, 0.5], ["S", "2m", 0.2584, 0, 0.7596], ["S", "2n", 0.2534, 0.5, 0.2435]], "relaxed_in": "r²SCAN+rVV10", "starting_structure": "a calculated one from the Alexandria database"}, "values": {"band_gap_eV": 3.07, "gap_type": "indirect", "valence_top_at": "zone-boundary point k = (0, 0, 0.5)", "conduction_bottom_at": "Γ", "least_direct_gap_eV": 3.25, "least_direct_gap_at": "zone-boundary point k = (0.5, 0, 0)", "band_gap_with_spin_orbit_eV": 2.81, "least_direct_gap_with_spin_orbit_eV": 2.89}, "ground_state": {"method": "r²SCAN+rVV10", "program": "dft", "energy_above_hull_meV_per_atom": 25, "band_gap_eV": 2.56, "band_gap_with_spin_orbit_eV": 2.43, "magnetic_order": "none"}, "run_times": {"this_property": ["HSE06 single point with band energies (8 atoms, 48 k-points, bands at 7 k-points): 15 s on 16 vCPUs (Intel Xeon).", "HSE06 single point (8 atoms, 16 k-points): 11 s on 16 vCPUs (Intel Xeon).", "HSE06+SOC single point (8 atoms, 16 k-points): 57 s on 16 vCPUs (Intel Xeon).", "Together these used 22 vCPU-minutes."]}}